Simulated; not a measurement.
{"step": "CCHCHCHCO* → CCHCHCHC* + O*", "face": "Rh(100)", "about": "Part of a network of reactions for the thermal atomic layer deposition of Rh on itself. The slab was cut from the crystal at rev-vdW-DF2's lattice (a = 3.811 Å), and is 7.6 Å thick, with its lowest 60% of atoms held. In rev-vdW-DF2 its surface energy is 14% above that of the lowest face that was tried, (111). In rev-vdW-DF2's tests of this slab with Cl, CO and an adatom, a finer k-mesh than the energies' moved an energy of adsorption by up to 0.01 eV (0.6%), a wider cell (where the site was the same) by 0.007 eV (0.4%), and more held layers by 0.02 eV (1.1%), where the percentages are of those energies' mean size.", "method": "Plane-wave PAW DFT in our DFT code. rev-vdW-DF2 made the structures and vibrations, from starts that learned potentials proposed, and r²SCAN+rVV10, optB88-vdW and RPBE are single points on those structures. optB88-vdW is close kin to rev-vdW-DF2, so their agreement shows little, and RPBE has no dispersion, so it binds large fragments too weakly. A star marks what is adsorbed. Each fragment is alone in its cell on a clean face, where a film that grows is crowded and rough. Energies are electronic, with no zero-point energy unless they say so. The slab is Rh80, with its lowest 48 atoms held, in a cell of 1.16 nm² by 25 Å, with a dipole correction. Its k-mesh is 2×2 shifted for structures and 3×3 for energies, which are extrapolated from a Gaussian smearing of 0.2 eV. Each energy had a search for lower electronic states. rev-vdW-DF2's also tested for a magnet, and the other methods have spin only where it found one. Wavenumbers are with the slab held still, so by the reduced mass the stretch of a bond to one of its atoms is too low, by up to about half where that atom is much the lighter. Reactants and products are each at their lowest found, and apart, from runs that aren't among those timed here. Atoms count as bonded within 1.22 times the sum of their covalent radii plus 0.1 Å, and hollows of different stacking aren't told apart.", "search": "The learned potential PET-MAD began 18 scans and 40 guesses with the bonds half made, and refined the lowest, which it also tried at 24 other places. Another learned potential climbed from 32 copies of the lowest tops. DFT tried 3 of the lowest paths, and a lower one may exist. Moves between sites and conformers are taken to be faster than the step. One calculator jumped between all these structures, which is the likely cause of any warning on its trajectory's energy.", "known_errors": ["Against 15 barriers of small molecules on Ru, Rh, Ir and NiAl, derived from measurements (three are those of functionals that match molecular beams, one of them RPBE), the mean absolute error was 0.41 eV (46% of the mean size) in rev-vdW-DF2, 0.50 (55%) in r²SCAN+rVV10, 0.35 (39%) in optB88-vdW and 0.16 (18%) in RPBE. On average rev-vdW-DF2 put the 7 from the gas 0.56 eV (77%) too low, the 5 splittings on the surface 0.29 eV (31%) too low and the 3 recombinations 0.28 eV (22%) too high. In rev-vdW-DF2, 29 differences between them of over 0.2 eV (0.87 on average) were 58% off, and 86% had the right sign. So rev-vdW-DF2 missed our pass mark (0.2 eV and 25%, with differences under 50% off and 85% right in sign). RPBE met it. Trends between faces are barely tested. No measured case had a halogen, a precursor or a large ligand, or was on Mo or a silicide.", "A random 162 steps were searched again on PET-MAD alone, about three times as hard and from another seed. In rev-vdW-DF2 its top was over 0.1 eV lower (about 14% of a typical barrier) in 24, and that much higher in 11. Only 10 of the lower ones were converged saddles that lead to the products, and those were at most 0.5 eV lower.", "As a test of the program alone, VASP made r²SCAN+rVV10 single points on the same structures for 1099 steps of smaller fragments without spin. Its barriers differed from our DFT code's by a mean 0.004 eV (0.6% of their mean size), and by at most 0.03."], "outcome": "The top is a saddle that was converged on DFT's forces, with a negative curvature along its mode. DFT relaxations from its two sides gave the structures before and after it. Those could stop at 0.05 eV/Å, so either may be a shelf and no true minimum.", "top_above_the_reactants_eV": {"rev-vdW-DF2": 0.95, "r²SCAN+rVV10": 1.09, "optB88-vdW": 0.85, "RPBE": 0.81, "range": "0.28 eV, 30% of their mean size (0.24 eV without RPBE)"}, "reaction_energy_eV": {"rev-vdW-DF2": -0.11, "r²SCAN+rVV10": -0.23, "optB88-vdW": -0.08, "RPBE": 0.01, "range": "0.24 eV, 223% of their mean size (0.15 eV without RPBE)", "signs": "too near zero to tell"}, "rates": {"about": "By transition-state theory, at kT/h over the highest in free energy of the top and the two sides, with no tunnelling, diffusion or count of equivalent paths. Where two fragments meet, a constant is per site, and is to be multiplied by both coverages. The adsorbate's atoms vibrate harmonically on a rigid slab, with imaginary modes and those under 50 cm⁻¹ raised to that, which understates the entropy of what is loosely bound.", "°C": [200, 300, 400], "forward": {"rev-vdW-DF2_zero_point_change_to_the_top_eV": -0.03, "rev-vdW-DF2_prefactor_over_the_top_at_300_°C_per_s": "9.6e+12", "log10_rate_constant_per_s": {"rev-vdW-DF2": [3.2, 5.0, 6.2], "r²SCAN+rVV10": [1.6, 3.7, 5.1], "optB88-vdW": [4.3, 5.8, 6.9], "RPBE": [4.6, 6.1, 7.2], "range": [3.0, 2.4, 2.1], "range_without_RPBE": [2.7, 2.1, 1.8]}}, "backward": {"rev-vdW-DF2_zero_point_change_to_the_top_eV": 0.02, "rev-vdW-DF2_prefactor_over_the_top_at_300_°C_per_s": "2.1e+12", "log10_rate_constant_per_s": {"rev-vdW-DF2": [0.9, 2.9, 4.3], "r²SCAN+rVV10": [-2.0, 0.5, 2.2], "optB88-vdW": [2.2, 3.9, 5.2], "RPBE": [3.5, 5.0, 6.1], "range": [5.5, 4.5, 3.9], "range_without_RPBE": [4.2, 3.4, 3.0]}}}, "in_rev-vdW-DF2": {"apart": {"CCHCHCHCO*": "C to 4 Rh; C to 1 Rh (×3); C to 2 Rh; O to 2 Rh", "CCHCHCHC*": "C to 4 Rh (×2); C to 2 Rh (×2); C to 1 Rh", "O*": "O to 4 Rh"}, "along_the_path": {"before": {"eV_against_the_top_on_the_structures_mesh": -0.92, "parting_C8–O9_Å": 1.36, "bonded": "C to 4 Rh; C to 1 Rh; C to 2 Rh; O to 2 Rh"}, "top": {"eV_against_the_top_on_the_structures_mesh": 0.0, "parting_C8–O9_Å": 2.04, "bonded": "C to 4 Rh; C to 1 Rh; C to 2 Rh; O to 2 Rh"}, "after": {"eV_against_the_top_on_the_structures_mesh": -0.88, "parting_C8–O9_Å": 3.94, "bonded": "C to 4 Rh; C to 1 Rh (×3); C to 3 Rh; O to 2 Rh"}}, "at_the_top": {"bonds_to_the_slab_Å": {"C1–Rh(s)": [2.09, 2.1, 2.13, 2.15], "C2–Rh(s)": [2.38], "C8–Rh(s)": [1.93, 1.95], "O9–Rh(s)": [1.95, 1.96]}, "own_bonds_Å": {"C1–C2": 1.44, "C2–H3": 1.1, "C2–C4": 1.44, "C4–H5": 1.09, "C4–C6": 1.39, "C6–H7": 1.09, "C6–C8": 1.41}, "bader_charge_e": -1.14, "bader_charges_e": {"C1": -0.41, "C2": -0.05, "H3": 0.05, "C4": 0.0, "H5": 0.04, "C6": 0.01, "H7": 0.07, "C8": -0.14, "O9": -0.71}, "work_function_eV": {"clean": 5.37, "with_it": 4.93}, "d_band_centre_of_the_bonded_atoms_when_clean_eV": -1.69, "largest_move_of_a_slab_atom_Å": 0.13, "wavenumbers_cm-1": "377i 108 172 203 270 334 364 386 420 436 489 517 534 696 759 834 918 937 1108 1170 1202 1315 1393 1443 3014 3053 3068", "structure_Å": "C1 0.00 0.00 1.01; C2 -0.58 -0.51 2.22; H3 -0.06 -1.35 2.71; C4 -1.56 0.13 3.05; H5 -1.65 -0.29 4.06; C6 -2.40 1.19 2.75; H7 -3.02 1.63 3.53; C8 -2.56 1.63 1.42; O9 -2.63 3.67 1.44; Rh(s) -1.31 -1.37 0.12; Rh(s) -1.25 1.36 0.02; Rh(s) 1.39 -1.32 0.04; Rh(s) 1.37 1.33 0.06; Rh(s) -3.97 1.35 0.10; Rh(s) -1.25 4.03 0.11; Rh(s) -4.03 4.04 0.12"}}, "run_times": ["a search for a fragment's poses with the learned potential PET-MAD (89 atoms): 795 s on 16 vCPUs (AMD EPYC).", "a search for a step's saddles with the learned potential PET-MAD (89 atoms): 1,375 s on 16 vCPUs (AMD EPYC).", "rev-vdW-DF2 search for a saddle and its ends in our DFT code, with the learned potential PET-MAD choosing the steps, 2 runs (89 atoms): 558 to 2,216 s each on 16 vCPUs (AMD EPYC, Intel Xeon).", "rev-vdW-DF2 relaxation of a slab in our DFT code (80 atoms): 67 s on 16 vCPUs (Intel Xeon).", "rev-vdW-DF2 single point on a slab in our DFT code, with a search for lower electronic states, 3 runs (80 to 89 atoms): 36 to 536 s each on 16 vCPUs (AMD EPYC, Intel Xeon).", "r²SCAN+rVV10 single point on a slab in our DFT code, with a search for lower electronic states, 2 runs (80 to 89 atoms): 157 to 218 s each on 16 vCPUs (AMD EPYC).", "optB88-vdW single point on a slab in our DFT code, with a search for lower electronic states, 2 runs (80 to 89 atoms): 73 to 129 s each on 16 vCPUs (AMD EPYC, Intel Xeon).", "RPBE single point on a slab in our DFT code, with a search for lower electronic states, 2 runs (80 to 89 atoms): 152 to 153 s each on 16 vCPUs (Intel Xeon).", "searches for saddles and their ends with a learned potential, and not DFT (89 atoms): 11 s on one shared H100.", "rev-vdW-DF2 force constants of an adsorbate by finite differences in our DFT code, 2 runs (89 atoms): 712 to 1,672 s each on 16 vCPUs (AMD EPYC, Intel Xeon)."]}